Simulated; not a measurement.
{"formula": "BaVO3", "space_group": "Pm-3m", "property": "magnetocrystalline anisotropy and orbital moments", "method": {"name": "r²SCAN with spin–orbit coupling, by second variation with a local stand-in for r²SCAN's exchange–correlation kernel in the spins' response", "program": "dft", "known_error": "On 20 ferromagnetic metals in our tests, given their measured structures and orders, it had the measured easy direction for 15 and the anisotropy constant within a factor of two for 10, but another order can reverse its sign."}, "notes": ["These values belong to the calculated collinear order, which may well not be the real one, and another order would have others.", "The finest k-mesh has 686 points, with 47 empty bands and a smearing of 0.1 eV.", "By its cubic symmetry the crystal has no anisotropy of second order.", "The remaining notes are on the crystal's structure and ground state.", "A real form can lie above another if it is made at high pressure or temperature. DFT can also misrank two forms, as r²SCAN puts rutile above anatase, and hcp Co above bcc.", "r²SCAN+U can choose the wrong magnetic order, or give one to a crystal that really has none.", "A U can give moments to a compound with one d electron that really has none, as it does the metal SrVO₃, and VO₂, whose ions really pair."], "caution": "The crystal's structure or ground state is in some doubt; see the notes after the results.", "structure": {"cell": {"a": 3.939}, "sites": [["Ba", "1a", 0, 0, 0], ["V", "1b", 0.5, 0.5, 0.5], ["O", "3c", 0, 0.5, 0.5]], "relaxed_in": "r²SCAN+U (U = 1 eV on V)", "starting_structure": "a calculated one from the Materials Project"}, "values": {"anisotropy_constant_MJ_per_m3": null}, "ground_state": {"method": "r²SCAN+U", "program": "dft", "energy_above_hull_meV_per_atom": 94, "magnetic_order": "ferromagnetic"}, "notes_on_the_results": {"notes": ["None of the figures below is given as a value, since it is an oxide or a halide that comes out as a metal, which is often false and then spoils the anisotropy.", "Spin–orbit coupling is added to the collinear state by second variation. In r²SCAN the spin moments within atomic spheres are V 0.88, O −0.04 μB. This calculation leaves out the U, so its moments and gap differ from the ground state's. The net spin moment gives μ₀M = 0.19 T.", "Orbital moments within atomic spheres, in second variation, with the spins along a, and positive where parallel to the atom's spin: V −0.022 μB.", "The remaining notes are on the crystal's structure and ground state.", "Another structure of this formula, one from the Materials Project in space group C2, lies 29 meV per atom below the crystal.", "The lowest calculated mixture of competing phases rests on the fitted energy of V, with which that metal's compounds are usually off by 0.1 eV for each of its atoms, and seldom by over 0.3. Alloys and other metal-rich compounds of V are left out in r²SCAN+U, and one of them might lower the mixture.", "The V ions lie on a symmetry axis and, by a rough count from the net moment, may have their d level partly filled, and no run started from a Jahn–Teller distortion that alternates from ion to ion. So r²SCAN+U could have missed a gap that needs such a distortion, or an order of the orbitals or charges.", "The crystal comes out as a metal with its U, which suits insulators: a U favours moments, and an order of charges or orbitals that would open a gap can be missed."]}, "run_times": {"this_property": ["r²SCAN single point with force-theorem magnetic anisotropy (5 atoms, 686 k-points, spin-polarised): 14 s on 4 vCPUs (Intel Xeon)."]}}